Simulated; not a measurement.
{"material": "TiB₂ on CdSe(0001)", "family": "semiconductors under one contact", "design": {"semiconductor": "CdSe", "face": "(0001)", "contact": "TiB2"}, "name": "TiB₂ on CdSe(0001)", "semiconductor": "CdSe", "semiconductor_face": "(0001)", "contact": "TiB2", "contact_structure": "AlB₂ type", "contact_space_group": "P6/mmm", "spin": "none, so any magnetic order is left out", "terminating_element": null, "segregated_element": null, "method": "Periodic cells of alternating semiconductor and contact, each with two interfaces and its own orientation of the contact, which takes the strain. The learned potential PET-MAD chose each cell's endings and arrangement. Our DFT code then relaxed all but the semiconductor's middle in r²SCAN (PAW, 480 eV). A barrier joins r²SCAN's Fermi level to the bulk's HSE06 band edges through the electrostatic potential in that middle, with spin–orbit coupling in the valence edge. It is the named face's, and the interface energy is the mean of that face's and the opposite one's. The interface energy is against the bulk semiconductor and the strained contact, whose strain energy is the learned potential's, at the chemical potentials given, which are in the middle of any range that is left free, and against the pure element for any added atoms. That with no reservoir has each cell at the potentials that favour it least, of those that the two crystals allow. A relaxation has settled once its forces are under 0.12 eV/Å and the next step promises under 0.03 eV, or once they are under 0.35 eV/Å and two steps have gained under 0.03 eV.", "check_against_measurements": {"summary": "The calculated electron barriers were compared with 84 published values, for cleanly laid metals and a few silicides on 16 semiconductors, and their difference between two semiconductors under one contact was 0.42 eV off (root mean square), or 0.38 eV without two partly finished cases. Diamond, SiC, GaN and ZnO were then set aside, as their barriers had been 0.6 to 1.2 eV off in separate checks of changing the contact, and on the other eleven it was 0.30 eV off, against 0.58 eV for predicting none, with barriers that were 0.16 eV too low on average, and nearly 0.4 eV on ZnS, ZnTe and CdTe. The difference between two contacts on one III–V crystal was worse than predicting none, and so was that between two nitrides or other such compounds on Si or Ge. On Ge, counting a later comparison, six of the seven contacts that were calculated under 0.35 eV measure 0.49 to 0.60. The ordered alloys, InAs, GaSb, AlSb, AlP, BP, BAs, BeTe, CdSe, the polar faces of CdS, compound contacts on any of these but Si and Ge, hole barriers, interface energies and the effect of changing the face are unchecked.", "properties": {"electron barrier": {"bar": "missed, with an error in a change of 0.42 eV, against a bar of 0.40 and 1.50 for predicting no change, once two partly finished cases are counted", "least_change_taken_as_resolved": "0.45 eV"}}, "failed": {"a barrier's change between two contacts on one III–V crystal": "an error in a change of 0.22 eV, against a bar of 0.40 and 0.17 for predicting no change", "a barrier's change between two nitrides or other such compounds on Si or Ge": "an error in a change of 0.36 eV, against a bar of 0.40 and 0.26 for predicting no change"}}, "notes": ["on this polar face the barrier is rough, as the potential's slope in the semiconductor's middle is followed in a straight line to the face", "every interface is clean and at 0 K; the search lets the outer 3 to 4 Å of each crystal mix, which for a reactive metal can take up most or all of the contact, as that may be only 11 Å thick", "the search is short and can miss the lowest arrangement, and the barriers have no image lowering or band bending", "the k-mesh is shifted to leave out the zone's centre, so states at a band's very edge aren't sampled; a negative barrier means that the Fermi level lies in the band, and its size is rough", "VASP supplied the band edges' small steps from the k-mesh to the true extrema, and the spin–orbit shift", "the search could add or remove outer atoms, so the element that meets the contact needn't be the one that usually ends this face"], "caution": "Some of these results are doubtful; see the notes after them.", "electron_barrier_eV": -0.4, "hole_barrier_eV": 1.82, "hse06_band_gap_eV": 1.41, "interface_energy_J_per_m2": 2.0, "interface_energy_with_no_reservoir_J_per_m2": 3.15, "values_are": "means over the cells", "cells_without_a_result": 0, "barrier_standard_error_eV": 0.26, "barrier_standard_error_is": "from these cells' scatter", "chemical_potentials_against_the_elements_eV": {"Cd": -0.76, "Se": -0.76, "Ti": -1.68, "B": -0.84}, "cells": [{"contact_face": "(10-10)", "contact_strains_percent": [4.1, -3.3], "area_angstrom2": 98.1, "formula": "B100Cd41Se50Ti60", "electron_barrier_eV": -0.15, "hole_barrier_eV": 1.56, "interface_energy_J_per_m2": 1.78, "rough_electron_barrier_at_the_opposite_face_eV": -0.16, "depth_of_the_deepest_atom_whose_bonding_differs_from_the_bulks_angstrom": 4.1, "k_mesh": [4, 2, 1], "largest_force_eV_per_angstrom": 0.076, "relaxation_settled": true, "thickest_mixed_layer_angstrom": 0.0, "contact_atoms": 160, "contact_atoms_over_3.6_angstrom_from_the_semiconductors": 112, "structure_from_the_learned_potential": {"lattice_angstrom": [[-8.692, 0.0, 0.0], [2.173, -11.292, 0.0], [-1.407, 4.314, 41.021]], "species": ["Ti", "Ti", "Ti", "Ti", "Ti", "Ti", "Ti", "Ti", "Ti", "Ti", "B", "B", "B", "B", "B", "B", "B", "B", "B", "B", "B", "B", "B", "B", "B", "B", "B", "B", "B", "B", "Ti", "Ti", "Ti", "Ti", "Ti", "Ti", "Ti", "Ti", "Ti", "Ti", "Se", "Se", "Se", "Se", "Se", "Se", "Cd", "Cd", "Cd", "Cd", "Cd", "Se", "Se", "Se", "Se", "Se", "Se", "Cd", "Cd", "Cd", "Cd", "Cd", "Cd", "Se", "Se", "Se", "Se", "Se", "Se", "Cd", "Cd", "Cd", "Cd", "Cd", "Cd", "Se", "Se", "Se", "Se", "Se", "Se", "Cd", "Cd", "Cd", "Cd", "Cd", "Cd", "Se", "Se", "Se", "Se", "Se", "Se", "Cd", "Cd", "Cd", "Cd", "Cd", "Cd", "Se", "Se", "Se", "Se", "Se", "Se", "Cd", "Cd", "Cd", "Cd", "Cd", "Cd", "Se", "Se", "Se", "Se", "Se", "Se", "Cd", "Cd", "Cd", "Cd", "Cd", "Cd", "Se", "Se", "Se", "Se", "Se", "Se", "Se", "Se", "Ti", "Ti", "Ti", "Ti", "Ti", "Ti", "Ti", "Ti", "Ti", "Ti", "B", "B", "B", "B", "B", "B", "B", "B", "B", "B", "B", "B", "B", "B", "B", "B", "B", "B", "B", "B", "Ti", "Ti", "Ti", "Ti", "Ti", "Ti", "Ti", "Ti", "Ti", "Ti", "B", "B", "B", "B", "B", "B", "B", "B", "B", "B", "B", "B", "B", "B", "B", "B", "B", "B", "B", "B", "Ti", "Ti", "Ti", "Ti", "Ti", "Ti", "Ti", "Ti", "Ti", "Ti", "B", "B", "B", "B", "B", "B", "B", "B", "B", "B", "B", "B", "B", "B", "B", "B", "B", "B", "B", "B", "Ti", "Ti", "Ti", "Ti", "Ti", "Ti", "Ti", "Ti", "Ti", "Ti", "B", "B", "B", "B", "B", "B", "B", "B", "B", "B", "B", "B", "B", "B", "B", "B", "B", "B", "B", "B"], "cartesian_positions_angstrom": [[1.096, -10.174, -16.854], [-3.252, -1.141, -16.87], [-7.601, -1.14, -16.813], [-3.255, -10.171, -16.85], [-1.081, -3.396, -16.808], [-5.426, -7.916, -16.828], [-5.427, -3.397, -16.829], [-1.08, -7.917, -16.839], [1.092, -5.661, -16.815], [-3.254, -5.656, -16.821], [-1.082, -1.147, -15.94], [-1.076, -10.167, -15.995], [-5.427, -10.167, -15.941], [-5.425, -1.129, -15.968], [-5.427, -5.662, -15.934], [-1.085, -5.66, -15.94], [1.087, -7.918, -15.934], [-7.598, -3.404, -15.912], [-3.25, -7.914, -15.946], [-3.256, -3.396, -15.946], [-2.176, -0.015, -15.227], [-6.517, -9.046, -15.173], [0.002, -2.272, -15.08], [-4.336, -2.243, -15.195], [-2.162, -9.063, -15.192], [-6.509, -0.003, -15.117], [0.001, -6.804, -15.072], [-6.503, -4.521, -15.061], [-2.175, -4.514, -15.07], [-4.338, -6.799, -15.073], [-0.043, 0.045, -14.228], [-4.298, 0.001, -14.291], [-4.322, -9.038, -14.249], [-0.023, -9.074, -14.239], [-6.433, -2.281, -14.248], [-2.242, -2.224, -14.24], [0.01, -4.603, -14.226], [-6.521, -6.77, -14.22], [-2.175, -6.766, -14.219], [-4.332, -4.549, -14.221], [-6.463, -0.005, -12.923], [-2.223, 0.036, -12.758], [-2.203, -8.611, -12.465], [-0.002, -2.468, -12.834], [-6.504, -8.759, -12.6], [-4.347, -2.684, -12.459], [-0.014, -6.548, -11.945], [-4.341, -6.692, -11.972], [-6.456, -4.71, -11.974], [-2.229, -4.66, -11.974], [-0.003, -10.014, -10.419], [0.007, -7.521, -9.387], [-6.533, -3.78, -9.437], [-2.159, -3.801, -9.42], [-4.364, -7.422, -9.389], [-2.166, -11.262, -9.34], [2.157, -11.283, -9.367], [-6.391, -8.792, -8.383], [0.008, -4.895, -8.377], [-2.309, -8.762, -8.384], [-4.352, -4.952, -8.395], [-6.517, -1.268, -8.424], [-2.179, -1.298, -8.384], [-6.519, -8.782, -5.757], [0.0, -5.018, -5.757], [-2.173, -8.782, -5.757], [-4.346, -5.018, -5.757], [-6.519, -1.255, -5.757], [-2.173, -1.255, -5.757], [-4.346, -7.528, -4.877], [-6.519, -3.764, -4.877], [0.0, -7.528, -4.877], [-2.173, -3.764, -4.877], [-4.346, 0.0, -4.877], [0.0, 0.0, -4.877], [-4.346, -7.528, -2.212], [-6.519, -3.764, -2.212], [0.0, -7.528, -2.212], [-2.173, -3.764, -2.212], [-4.346, 0.0, -2.212], [0.0, 0.0, -2.212], [-6.519, -8.782, -1.332], [0.0, -5.018, -1.332], [-2.173, -8.782, -1.332], [-4.346, -5.018, -1.332], [-6.519, -1.255, -1.332], [-2.173, -1.255, -1.332], [-6.519, -8.782, 1.332], [0.0, -5.018, 1.332], [-2.173, -8.782, 1.332], [-4.346, -5.018, 1.332], [-6.519, -1.255, 1.332], [-2.173, -1.255, 1.332], [-4.346, -7.528, 2.212], [-6.519, -3.764, 2.212], [0.0, -7.528, 2.212], [-2.173, -3.764, 2.212], [-4.346, 0.0, 2.212], [0.0, 0.0, 2.212], [-4.346, -7.528, 4.877], [-6.519, -3.764, 4.877], [0.0, -7.528, 4.877], [-2.173, -3.764, 4.877], [-4.346, 0.0, 4.877], [0.0, 0.0, 4.877], [-6.519, -8.782, 5.757], [0.0, -5.018, 5.757], [-2.173, -8.782, 5.757], [-4.346, -5.018, 5.757], [-6.519, -1.255, 5.757], [-2.173, -1.255, 5.757], [-6.585, -8.704, 8.44], [-0.014, -5.108, 8.431], [-2.262, -8.784, 8.393], [-4.217, -4.993, 8.534], [-6.66, -1.186, 8.5], [-2.197, -1.236, 8.372], [-6.502, -3.774, 8.754], [-4.416, 0.013, 9.201], [-0.115, -7.61, 9.356], [-4.393, -7.536, 9.326], [1.985, -11.168, 9.389], [-2.045, -3.637, 9.425], [-0.875, -3.563, 11.83], [-1.369, -11.605, 11.641], [-4.375, -8.043, 11.995], [1.783, -10.501, 12.085], [-0.582, -7.97, 12.039], [-4.456, -3.678, 12.364], [-6.867, -5.809, 12.371], [-6.786, -1.338, 12.388], [-6.856, -8.174, 13.631], [-4.724, -10.294, 13.665], [-0.334, -10.31, 13.62], [-0.364, -5.831, 13.693], [-0.35, -1.348, 13.677], [-2.501, -8.102, 13.738], [-4.581, -1.312, 13.676], [-4.633, -5.941, 13.721], [-6.846, -3.598, 13.711], [-2.422, -3.612, 13.784], [-2.486, -5.864, 14.54], [-2.466, -1.343, 14.566], [-6.829, -1.314, 14.555], [-6.842, -5.875, 14.571], [-4.651, -3.609, 14.566], [-2.502, -10.336, 14.542], [1.843, -10.363, 14.643], [-0.286, -3.6, 14.637], [-0.324, -8.12, 14.656], [-4.675, -8.122, 14.662], [-7.927, -0.201, 15.388], [-5.77, -7.003, 15.404], [-5.739, -2.463, 15.377], [-3.564, -0.186, 15.39], [-1.408, -6.981, 15.428], [0.762, -9.24, 15.421], [-3.572, -4.748, 15.417], [0.777, -4.737, 15.416], [-3.585, -9.25, 15.427], [-1.384, -2.459, 15.44], [-5.746, -4.738, 16.276], [-5.745, -0.2, 16.275], [0.766, -6.99, 16.296], [-3.564, -2.466, 16.287], [-1.402, -0.204, 16.298], [-7.909, -2.464, 16.291], [-5.759, -9.244, 16.313], [-3.581, -6.991, 16.309], [-1.394, -4.73, 16.31], [-1.41, -9.241, 16.308], [-3.578, -9.248, 17.205], [-3.576, -4.727, 17.188], [-5.758, -6.982, 17.192], [0.766, -9.244, 17.204], [-3.574, -0.205, 17.183], [-5.74, -2.466, 17.164], [0.781, -4.734, 17.193], [-1.406, -6.981, 17.204], [-7.915, -0.214, 17.182], [-1.394, -2.462, 17.205], [-4.666, -8.114, 18.06], [-4.66, -3.594, 18.045], [-6.834, -5.856, 18.06], [-0.319, -8.115, 18.064], [-2.489, -10.375, 18.059], [-6.829, -1.337, 18.046], [-0.309, -3.597, 18.057], [-2.49, -5.854, 18.061], [1.857, -10.377, 18.059], [-2.488, -1.334, 18.056], [-6.837, -8.116, 18.929], [-6.83, -3.596, 18.921], [-0.314, -5.854, 18.931], [-2.491, -8.115, 18.933], [-4.662, -10.376, 18.93], [-0.31, -1.338, 18.93], [-2.486, -3.595, 18.928], [-4.664, -5.855, 18.925], [-0.315, -10.374, 18.932], [-4.66, -1.34, 18.921], [-4.664, -8.116, 19.808], [-4.662, -3.594, 19.8], [-6.834, -5.855, 19.809], [-0.315, -8.116, 19.811], [-2.488, -10.376, 19.81], [-6.831, -1.34, 19.805], [-0.31, -3.596, 19.808], [-2.489, -5.854, 19.808], [1.859, -10.376, 19.811], [-2.487, -1.337, 19.808], [-5.75, -6.985, 20.673], [-5.747, -2.467, 20.674], [0.774, -4.725, 20.677], [-1.4, -6.987, 20.673], [-3.577, -9.247, 20.677], [-7.921, -0.212, 20.682], [-1.4, -2.466, 20.677], [-3.576, -4.723, 20.669], [0.773, -9.248, 20.68], [-3.574, -0.212, 20.679], [0.774, -6.988, 21.556], [-7.919, -2.467, 21.557], [-1.398, -4.724, 21.55], [-3.575, -6.987, 21.548], [-5.75, -9.248, 21.559], [-1.4, -0.211, 21.561], [-3.574, -2.467, 21.552], [-5.747, -4.725, 21.552], [-1.4, -9.248, 21.557], [-5.748, -0.212, 21.557], [-5.75, -6.987, 22.421], [-5.746, -2.466, 22.429], [0.776, -4.725, 22.429], [-1.396, -6.989, 22.418], [-3.579, -9.249, 22.426], [-7.923, -0.213, 22.44], [-1.4, -2.468, 22.432], [-3.574, -4.722, 22.417], [0.774, -9.25, 22.434], [-3.573, -0.214, 22.434], [-6.83, -5.861, 23.292], [-6.834, -1.341, 23.303], [-0.314, -3.594, 23.294], [-2.486, -5.854, 23.261], [-4.672, -8.11, 23.282], [1.854, -10.375, 23.315], [-2.488, -1.34, 23.303], [-4.66, -3.591, 23.288], [-0.304, -8.127, 23.292], [-2.486, -10.381, 23.291]]}, "structure_relaxed_in_r2scan": {"lattice_angstrom": [[-8.692, 0.0, 0.0], [2.173, -11.292, 0.0], [-1.409, 4.334, 41.086]], "species": ["Ti", "Ti", "Ti", "Ti", "Ti", "Ti", "Ti", "Ti", "Ti", "Ti", "B", "B", "B", "B", "B", "B", "B", "B", "B", "B", "B", "B", "B", "B", "B", "B", "B", "B", "B", "B", "Ti", "Ti", "Ti", "Ti", "Ti", "Ti", "Ti", "Ti", "Ti", "Ti", "Se", "Se", "Se", "Se", "Se", "Se", "Cd", "Cd", "Cd", "Cd", "Cd", "Se", "Se", "Se", "Se", "Se", "Se", "Cd", "Cd", "Cd", "Cd", "Cd", "Cd", "Se", "Se", "Se", "Se", "Se", "Se", "Cd", "Cd", "Cd", "Cd", "Cd", "Cd", "Se", "Se", "Se", "Se", "Se", "Se", "Cd", "Cd", "Cd", "Cd", "Cd", "Cd", "Se", "Se", "Se", "Se", "Se", "Se", "Cd", "Cd", "Cd", "Cd", "Cd", "Cd", "Se", "Se", "Se", "Se", "Se", "Se", "Cd", "Cd", "Cd", "Cd", "Cd", "Cd", "Se", "Se", "Se", "Se", "Se", "Se", "Cd", "Cd", "Cd", "Cd", "Cd", "Cd", "Se", "Se", "Se", "Se", "Se", "Se", "Se", "Se", "Ti", "Ti", "Ti", "Ti", "Ti", "Ti", "Ti", "Ti", "Ti", "Ti", "B", "B", "B", "B", "B", "B", "B", "B", "B", "B", "B", "B", "B", "B", "B", "B", "B", "B", "B", "B", "Ti", "Ti", "Ti", "Ti", "Ti", "Ti", "Ti", "Ti", "Ti", "Ti", "B", "B", "B", "B", "B", "B", "B", "B", "B", "B", "B", "B", "B", "B", "B", "B", "B", "B", "B", "B", "Ti", "Ti", "Ti", "Ti", "Ti", "Ti", "Ti", "Ti", "Ti", "Ti", "B", "B", "B", "B", "B", "B", "B", "B", "B", "B", "B", "B", "B", "B", "B", "B", "B", "B", "B", "B", "Ti", "Ti", "Ti", "Ti", "Ti", "Ti", "Ti", "Ti", "Ti", "Ti", "B", "B", "B", "B", "B", "B", "B", "B", "B", "B", "B", "B", "B", "B", "B", "B", "B", "B", "B", "B"], "cartesian_positions_angstrom": [[1.102, -10.191, -16.92], [-3.243, -1.15, -16.933], [-7.592, -1.153, -16.858], [-3.244, -10.181, -16.904], [-1.084, -3.423, -16.852], [-5.414, -7.936, -16.879], [-5.42, -3.416, -16.877], [-1.07, -7.933, -16.88], [1.098, -5.681, -16.858], [-3.248, -5.675, -16.862], [-1.08, -1.156, -15.99], [-1.064, -10.18, -16.057], [-5.42, -10.18, -16.002], [-5.414, -1.142, -16.028], [-5.418, -5.683, -15.979], [-1.081, -5.677, -15.984], [1.095, -7.94, -15.986], [-7.586, -3.428, -15.954], [-3.238, -7.933, -15.988], [-3.251, -3.412, -15.994], [-2.168, -0.023, -15.291], [-6.521, -9.084, -15.218], [0.017, -2.287, -15.108], [-4.318, -2.234, -15.247], [-2.158, -9.098, -15.216], [-6.5, -0.018, -15.174], [0.001, -6.824, -15.124], [-6.493, -4.546, -15.116], [-2.168, -4.524, -15.132], [-4.335, -6.814, -15.134], [-0.069, 0.064, -14.267], [-4.273, -0.016, -14.359], [-4.317, -9.04, -14.299], [-0.001, -9.119, -14.299], [-6.386, -2.295, -14.302], [-2.285, -2.195, -14.276], [0.015, -4.64, -14.269], [-6.52, -6.793, -14.264], [-2.173, -6.758, -14.252], [-4.313, -4.579, -14.257], [-6.444, 0.014, -13.006], [-2.243, 0.059, -12.754], [-2.184, -8.434, -12.349], [0.007, -2.483, -12.94], [-6.567, -8.59, -12.416], [-4.343, -2.793, -12.403], [0.005, -6.537, -11.94], [-4.367, -6.67, -11.985], [-6.474, -4.712, -12.01], [-2.207, -4.69, -11.999], [0.005, -9.967, -10.468], [-0.005, -7.503, -9.298], [-6.541, -3.754, -9.428], [-2.157, -3.778, -9.411], [-4.375, -7.397, -9.341], [-2.168, -11.24, -9.311], [2.153, -11.264, -9.312], [-6.412, -8.759, -8.393], [0.004, -4.877, -8.382], [-2.308, -8.734, -8.4], [-4.356, -4.917, -8.403], [-6.517, -1.246, -8.446], [-2.188, -1.278, -8.402], [-6.519, -8.782, -5.757], [0.0, -5.018, -5.757], [-2.173, -8.782, -5.757], [-4.346, -5.018, -5.757], [-6.519, -1.255, -5.757], [-2.173, -1.255, -5.757], [-4.346, -7.528, -4.877], [-6.519, -3.764, -4.877], [0.0, -7.528, -4.877], [-2.173, -3.764, -4.877], [-4.346, 0.0, -4.877], [0.0, 0.0, -4.877], [-4.346, -7.528, -2.212], [-6.519, -3.764, -2.212], [0.0, -7.528, -2.212], [-2.173, -3.764, -2.212], [-4.346, 0.0, -2.212], [0.0, 0.0, -2.212], [-6.519, -8.782, -1.332], [0.0, -5.018, -1.332], [-2.173, -8.782, -1.332], [-4.346, -5.018, -1.332], [-6.519, -1.255, -1.332], [-2.173, -1.255, -1.332], [-6.519, -8.782, 1.332], [0.0, -5.018, 1.332], [-2.173, -8.782, 1.332], [-4.346, -5.018, 1.332], [-6.519, -1.255, 1.332], [-2.173, -1.255, 1.332], [-4.346, -7.528, 2.212], [-6.519, -3.764, 2.212], [0.0, -7.528, 2.212], [-2.173, -3.764, 2.212], [-4.346, 0.0, 2.212], [0.0, 0.0, 2.212], [-4.346, -7.528, 4.877], [-6.519, -3.764, 4.877], [0.0, -7.528, 4.877], [-2.173, -3.764, 4.877], [-4.346, 0.0, 4.877], [0.0, 0.0, 4.877], [-6.519, -8.782, 5.757], [0.0, -5.018, 5.757], [-2.173, -8.782, 5.757], [-4.346, -5.018, 5.757], [-6.519, -1.255, 5.757], [-2.173, -1.255, 5.757], [-6.595, -8.7, 8.415], [-0.067, -5.087, 8.409], [-2.27, -8.772, 8.362], [-4.276, -4.976, 8.496], [-6.696, -1.185, 8.482], [-2.242, -1.21, 8.344], [-6.562, -3.77, 8.763], [-4.467, 0.038, 9.236], [-0.123, -7.593, 9.374], [-4.394, -7.527, 9.325], [1.945, -11.171, 9.427], [-2.135, -3.609, 9.442], [-0.936, -3.584, 11.774], [-1.332, -11.603, 11.611], [-4.32, -7.996, 11.953], [1.807, -10.515, 12.066], [-0.586, -7.961, 12.017], [-4.417, -3.678, 12.401], [-6.872, -5.779, 12.427], [-6.78, -1.36, 12.441], [-6.868, -8.206, 13.652], [-4.728, -10.261, 13.682], [-0.326, -10.303, 13.623], [-0.382, -5.843, 13.695], [-0.35, -1.356, 13.697], [-2.496, -8.105, 13.75], [-4.533, -1.289, 13.665], [-4.6, -5.962, 13.721], [-6.84, -3.594, 13.744], [-2.384, -3.612, 13.8], [-2.483, -5.865, 14.59], [-2.449, -1.344, 14.598], [-6.814, -1.302, 14.577], [-6.843, -5.884, 14.586], [-4.635, -3.61, 14.573], [-2.494, -10.33, 14.565], [1.85, -10.361, 14.658], [-0.267, -3.588, 14.633], [-0.319, -8.119, 14.661], [-4.683, -8.146, 14.664], [-7.918, -0.19, 15.408], [-5.761, -7.017, 15.415], [-5.72, -2.452, 15.392], [-3.551, -0.18, 15.405], [-1.396, -6.992, 15.447], [0.767, -9.242, 15.444], [-3.564, -4.75, 15.432], [0.775, -4.741, 15.427], [-3.582, -9.248, 15.443], [-1.364, -2.456, 15.456], [-5.74, -4.743, 16.286], [-5.73, -0.189, 16.289], [0.771, -6.999, 16.311], [-3.546, -2.455, 16.304], [-1.392, -0.201, 16.314], [-7.9, -2.461, 16.307], [-5.753, -9.244, 16.338], [-3.574, -7.0, 16.324], [-1.387, -4.732, 16.321], [-1.401, -9.246, 16.319], [-3.572, -9.248, 17.217], [-3.57, -4.727, 17.199], [-5.753, -6.987, 17.202], [0.771, -9.242, 17.219], [-3.565, -0.203, 17.196], [-5.729, -2.463, 17.177], [0.788, -4.736, 17.199], [-1.397, -6.983, 17.215], [-7.905, -0.212, 17.197], [-1.382, -2.46, 17.216], [-4.663, -8.119, 18.071], [-4.651, -3.593, 18.051], [-6.829, -5.863, 18.067], [-0.313, -8.117, 18.075], [-2.48, -10.374, 18.069], [-6.819, -1.333, 18.058], [-0.3, -3.596, 18.066], [-2.484, -5.856, 18.067], [1.865, -10.375, 18.072], [-2.475, -1.33, 18.069], [-6.831, -8.114, 18.95], [-6.822, -3.596, 18.931], [-0.311, -5.854, 18.943], [-2.487, -8.116, 18.949], [-4.653, -10.378, 18.951], [-0.299, -1.339, 18.947], [-2.48, -3.594, 18.936], [-4.658, -5.853, 18.936], [-0.309, -10.375, 18.948], [-4.649, -1.338, 18.934], [-4.659, -8.115, 19.825], [-4.654, -3.593, 19.815], [-6.826, -5.854, 19.821], [-0.309, -8.116, 19.828], [-2.482, -10.377, 19.827], [-6.824, -1.339, 19.823], [-0.302, -3.594, 19.823], [-2.482, -5.853, 19.821], [1.864, -10.376, 19.83], [-2.481, -1.336, 19.827], [-5.744, -6.985, 20.685], [-5.739, -2.465, 20.688], [0.783, -4.722, 20.685], [-1.394, -6.986, 20.682], [-3.572, -9.25, 20.69], [-7.914, -0.212, 20.698], [-1.393, -2.465, 20.691], [-3.57, -4.719, 20.68], [0.778, -9.247, 20.697], [-3.567, -0.213, 20.695], [0.783, -6.988, 21.569], [-7.913, -2.466, 21.574], [-1.391, -4.72, 21.558], [-3.569, -6.984, 21.559], [-5.747, -9.248, 21.574], [-1.396, -0.21, 21.583], [-3.567, -2.464, 21.572], [-5.74, -4.723, 21.561], [-1.395, -9.248, 21.572], [-5.745, -0.212, 21.577], [-5.744, -6.983, 22.438], [-5.741, -2.466, 22.45], [0.781, -4.723, 22.444], [-1.389, -6.986, 22.434], [-3.572, -9.247, 22.444], [-7.917, -0.212, 22.464], [-1.394, -2.467, 22.452], [-3.568, -4.718, 22.434], [0.778, -9.25, 22.458], [-3.57, -0.212, 22.456], [-6.824, -5.863, 23.302], [-6.827, -1.341, 23.325], [-0.311, -3.594, 23.31], [-2.482, -5.848, 23.272], [-4.667, -8.106, 23.295], [1.862, -10.372, 23.338], [-2.482, -1.338, 23.326], [-4.657, -3.594, 23.309], [-0.295, -8.126, 23.31], [-2.478, -10.374, 23.31]]}}, {"contact_face": "(10-11)", "contact_strains_percent": [4.7, -0.5], "area_angstrom2": 65.4, "formula": "B70Cd27Se31Ti35", "electron_barrier_eV": -0.66, "hole_barrier_eV": 2.07, "interface_energy_J_per_m2": 2.22, "rough_electron_barrier_at_the_opposite_face_eV": 0.42, "depth_of_the_deepest_atom_whose_bonding_differs_from_the_bulks_angstrom": 3.5, "k_mesh": [4, 4, 1], "largest_force_eV_per_angstrom": 0.042, "relaxation_settled": true, "thickest_mixed_layer_angstrom": 0.0, "contact_atoms": 105, "contact_atoms_over_3.6_angstrom_from_the_semiconductors": 75, "structure_from_the_learned_potential": {"lattice_angstrom": [[8.692, 0.0, 0.0], [-4.346, 7.528, 0.0], [-4.093, 3.501, 40.198]], "species": ["B", "B", "B", "B", "B", "Ti", "Ti", "Ti", "Ti", "Ti", "B", "B", "B", "B", "B", "B", "B", "B", "B", "B", "Ti", "Ti", "Ti", "Ti", "Ti", "B", "B", "B", "B", "B", "Se", "Se", "Se", "Cd", "Cd", "Cd", "Se", "Se", "Se", "Se", "Cd", "Cd", "Cd", "Cd", "Se", "Se", "Se", "Se", "Cd", "Cd", "Cd", "Cd", "Se", "Se", "Se", "Se", "Cd", "Cd", "Cd", "Cd", "Se", "Se", "Se", "Se", "Cd", "Cd", "Cd", "Cd", "Se", "Se", "Se", "Se", "Cd", "Cd", "Cd", "Cd", "Se", "Se", "Se", "Se", "Cd", "Cd", "Cd", "Cd", "Se", "Se", "Se", "Se", "B", "B", "B", "B", "B", "Ti", "Ti", "Ti", "Ti", "Ti", "B", "B", "B", "B", "B", "B", "B", "B", "B", "B", "Ti", "Ti", "Ti", "Ti", "Ti", "B", "B", "B", "B", "B", "B", "B", "B", "B", "B", "Ti", "Ti", "Ti", "Ti", "Ti", "B", "B", "B", "B", "B", "B", "B", "B", "B", "B", "Ti", "Ti", "Ti", "Ti", "Ti", "B", "B", "B", "B", "B", "B", "B", "B", "B", "B", "Ti", "Ti", "Ti", "Ti", "Ti", "B", "B", "B", "B", "B"], "cartesian_positions_angstrom": [[4.899, 1.426, -16.704], [4.038, 5.954, -16.696], [-2.054, 7.458, -16.687], [-1.178, 2.934, -16.685], [1.434, 4.438, -16.683], [0.196, 6.57, -16.388], [-2.403, 5.061, -16.373], [3.672, 3.57, -16.369], [7.141, 0.557, -16.364], [1.06, 2.065, -16.348], [5.913, 2.676, -16.029], [3.294, 1.191, -16.019], [2.449, 5.7, -16.009], [-0.155, 4.184, -16.008], [-3.645, 7.219, -16.007], [5.351, 3.658, -14.674], [-0.724, 5.181, -14.643], [1.873, 6.668, -14.627], [0.137, 0.65, -14.593], [2.756, 2.146, -14.594], [4.976, 1.25, -14.396], [4.163, 5.803, -14.374], [-1.943, 7.265, -14.342], [1.531, 4.319, -14.32], [-1.13, 2.81, -14.322], [-2.311, 4.9, -14.066], [0.275, 6.43, -14.064], [3.798, 3.38, -14.01], [7.24, 0.363, -14.004], [1.166, 1.894, -13.994], [0.559, 2.996, -12.379], [3.372, 4.508, -12.373], [6.488, 1.305, -12.347], [-0.331, 7.297, -11.878], [-2.345, 4.346, -11.848], [-3.321, 7.529, -11.811], [0.012, 0.015, -9.377], [-2.196, 3.814, -9.324], [0.027, 7.508, -9.292], [2.145, 3.738, -9.345], [2.209, 6.157, -8.428], [4.256, 2.555, -8.427], [-2.189, 6.318, -8.377], [0.053, 2.536, -8.416], [2.173, 6.273, -5.757], [4.346, 2.509, -5.757], [-2.173, 6.273, -5.757], [0.0, 2.509, -5.757], [0.0, 0.0, -4.877], [6.519, 3.764, -4.877], [0.0, 7.528, -4.877], [2.173, 3.764, -4.877], [0.0, 0.0, -2.212], [6.519, 3.764, -2.212], [0.0, 7.528, -2.212], [2.173, 3.764, -2.212], [2.173, 6.273, -1.332], [4.346, 2.509, -1.332], [-2.173, 6.273, -1.332], [0.0, 2.509, -1.332], [2.173, 6.273, 1.332], [4.346, 2.509, 1.332], [-2.173, 6.273, 1.332], [0.0, 2.509, 1.332], [0.0, 0.0, 2.212], [6.519, 3.764, 2.212], [0.0, 7.528, 2.212], [2.173, 3.764, 2.212], [0.0, 0.0, 4.877], [6.519, 3.764, 4.877], [0.0, 7.528, 4.877], [2.173, 3.764, 4.877], [2.173, 6.273, 5.757], [4.346, 2.509, 5.757], [-2.173, 6.273, 5.757], [0.0, 2.509, 5.757], [2.163, 6.496, 8.432], [4.248, 2.64, 8.424], [-2.134, 6.075, 8.427], [0.012, 2.46, 8.52], [4.214, 0.112, 9.08], [2.069, 3.97, 9.085], [4.484, 7.461, 9.336], [6.49, 3.599, 9.501], [6.385, 1.897, 11.695], [-3.481, 6.222, 11.746], [2.467, 4.569, 11.767], [3.596, 0.214, 11.782], [5.544, 2.795, 13.352], [2.022, 5.799, 13.352], [2.916, 1.297, 13.36], [-4.04, 7.296, 13.373], [-0.512, 4.21, 13.491], [-1.753, 6.352, 13.68], [4.291, 4.863, 13.687], [5.21, 0.379, 13.697], [-0.875, 1.931, 13.753], [1.643, 3.378, 13.766], [1.336, 1.008, 13.955], [3.075, 7.012, 13.967], [3.965, 2.492, 13.976], [-2.118, 4.011, 13.993], [0.464, 5.495, 14.0], [3.393, 3.461, 15.365], [-0.087, 6.491, 15.37], [6.875, 0.452, 15.37], [-2.701, 4.978, 15.374], [0.796, 1.94, 15.405], [3.041, 1.076, 15.718], [-3.924, 7.094, 15.719], [5.65, 2.587, 15.726], [2.158, 5.589, 15.726], [-0.455, 4.105, 15.783], [-1.684, 6.236, 16.047], [4.401, 4.722, 16.047], [5.279, 0.209, 16.049], [-0.806, 1.703, 16.068], [1.805, 3.208, 16.073], [-1.382, 2.695, 17.428], [1.234, 4.206, 17.429], [-2.25, 7.22, 17.412], [3.833, 5.713, 17.413], [4.705, 1.199, 17.413], [-0.005, 6.344, 17.751], [6.948, 0.316, 17.751], [3.477, 3.331, 17.753], [0.867, 1.82, 17.758], [-2.614, 4.838, 17.75], [-0.364, 3.952, 18.103], [2.244, 5.461, 18.095], [3.112, 0.945, 18.088], [-3.843, 6.966, 18.088], [5.718, 2.449, 18.095], [-0.942, 4.954, 19.445], [1.667, 6.459, 19.442], [2.538, 1.942, 19.441], [-0.071, 0.434, 19.44], [5.144, 3.448, 19.443], [4.782, 1.062, 19.778], [-1.304, 2.568, 19.782], [3.916, 5.58, 19.78], [1.308, 4.074, 19.782], [-2.171, 7.084, 19.779], [0.074, 6.206, 20.119], [7.029, 0.183, 20.118], [3.552, 3.194, 20.12], [0.944, 1.687, 20.118], [-2.534, 4.7, 20.122], [-0.501, 7.204, 21.468], [6.453, 1.182, 21.466], [2.977, 4.193, 21.469], [0.367, 2.686, 21.463], [-3.108, 5.697, 21.474], [5.222, 3.314, 21.81], [-0.864, 4.819, 21.807], [0.011, 0.298, 21.81], [1.749, 6.322, 21.803], [2.616, 1.805, 21.808], [4.861, 0.93, 22.141], [-1.228, 2.438, 22.142], [3.993, 5.444, 22.149], [1.383, 3.939, 22.136], [-2.092, 6.95, 22.148]]}, "structure_relaxed_in_r2scan": {"lattice_angstrom": [[8.692, 0.0, 0.0], [-4.346, 7.528, 0.0], [-4.064, 3.447, 40.182]], "species": ["B", "B", "B", "B", "B", "Ti", "Ti", "Ti", "Ti", "Ti", "B", "B", "B", "B", "B", "B", "B", "B", "B", "B", "Ti", "Ti", "Ti", "Ti", "Ti", "B", "B", "B", "B", "B", "Se", "Se", "Se", "Cd", "Cd", "Cd", "Se", "Se", "Se", "Se", "Cd", "Cd", "Cd", "Cd", "Se", "Se", "Se", "Se", "Cd", "Cd", "Cd", "Cd", "Se", "Se", "Se", "Se", "Cd", "Cd", "Cd", "Cd", "Se", "Se", "Se", "Se", "Cd", "Cd", "Cd", "Cd", "Se", "Se", "Se", "Se", "Cd", "Cd", "Cd", "Cd", "Se", "Se", "Se", "Se", "Cd", "Cd", "Cd", "Cd", "Se", "Se", "Se", "Se", "B", "B", "B", "B", "B", "Ti", "Ti", "Ti", "Ti", "Ti", "B", "B", "B", "B", "B", "B", "B", "B", "B", "B", "Ti", "Ti", "Ti", "Ti", "Ti", "B", "B", "B", "B", "B", "B", "B", "B", "B", "B", "Ti", "Ti", "Ti", "Ti", "Ti", "B", "B", "B", "B", "B", "B", "B", "B", "B", "B", "Ti", "Ti", "Ti", "Ti", "Ti", "B", "B", "B", "B", "B", "B", "B", "B", "B", "B", "Ti", "Ti", "Ti", "Ti", "Ti", "B", "B", "B", "B", "B"], "cartesian_positions_angstrom": [[4.897, 1.424, -16.702], [4.039, 5.953, -16.692], [-2.054, 7.452, -16.682], [-1.175, 2.928, -16.679], [1.433, 4.437, -16.684], [0.198, 6.565, -16.398], [-2.405, 5.051, -16.375], [3.668, 3.56, -16.357], [7.141, 0.552, -16.357], [1.066, 2.057, -16.338], [5.915, 2.668, -16.022], [3.295, 1.186, -16.02], [2.448, 5.693, -16.005], [-0.157, 4.182, -16.004], [-3.647, 7.214, -16.01], [5.355, 3.652, -14.686], [-0.721, 5.177, -14.65], [1.866, 6.657, -14.637], [0.141, 0.621, -14.598], [2.774, 2.123, -14.597], [4.99, 1.227, -14.414], [4.165, 5.773, -14.382], [-1.93, 7.244, -14.357], [1.536, 4.308, -14.331], [-1.126, 2.802, -14.326], [-2.308, 4.883, -14.088], [0.274, 6.419, -14.092], [3.817, 3.349, -14.003], [7.243, 0.332, -13.998], [1.177, 1.869, -13.993], [0.554, 2.99, -12.397], [3.375, 4.482, -12.374], [6.494, 1.286, -12.348], [-0.35, 7.402, -11.899], [-2.382, 4.355, -11.869], [-3.312, 7.55, -11.832], [0.004, 0.01, -9.356], [-2.198, 3.822, -9.321], [0.028, 7.515, -9.294], [2.144, 3.74, -9.315], [2.205, 6.172, -8.443], [4.266, 2.554, -8.443], [-2.189, 6.33, -8.394], [0.034, 2.533, -8.44], [2.173, 6.273, -5.757], [4.346, 2.509, -5.757], [-2.173, 6.273, -5.757], [0.0, 2.509, -5.757], [0.0, 0.0, -4.877], [6.519, 3.764, -4.877], [0.0, 7.528, -4.877], [2.173, 3.764, -4.877], [0.0, 0.0, -2.212], [6.519, 3.764, -2.212], [0.0, 7.528, -2.212], [2.173, 3.764, -2.212], [2.173, 6.273, -1.332], [4.346, 2.509, -1.332], [-2.173, 6.273, -1.332], [0.0, 2.509, -1.332], [2.173, 6.273, 1.332], [4.346, 2.509, 1.332], [-2.173, 6.273, 1.332], [0.0, 2.509, 1.332], [0.0, 0.0, 2.212], [6.519, 3.764, 2.212], [0.0, 7.528, 2.212], [2.173, 3.764, 2.212], [0.0, 0.0, 4.877], [6.519, 3.764, 4.877], [0.0, 7.528, 4.877], [2.173, 3.764, 4.877], [2.173, 6.273, 5.757], [4.346, 2.509, 5.757], [-2.173, 6.273, 5.757], [0.0, 2.509, 5.757], [2.157, 6.483, 8.418], [4.263, 2.647, 8.411], [-2.124, 6.088, 8.409], [0.02, 2.446, 8.505], [4.228, 0.124, 9.124], [2.075, 3.953, 9.138], [4.474, 7.45, 9.382], [6.512, 3.621, 9.527], [6.361, 1.934, 11.688], [-3.487, 6.24, 11.747], [2.467, 4.597, 11.783], [3.59, 0.224, 11.798], [5.532, 2.831, 13.358], [1.998, 5.835, 13.351], [2.894, 1.343, 13.348], [-4.061, 7.34, 13.367], [-0.516, 4.222, 13.494], [-1.764, 6.376, 13.698], [4.281, 4.887, 13.698], [5.198, 0.403, 13.71], [-0.881, 1.966, 13.755], [1.623, 3.399, 13.773], [1.32, 1.04, 13.963], [3.059, 7.035, 13.967], [3.961, 2.515, 13.983], [-2.123, 4.032, 14.004], [0.454, 5.509, 14.011], [3.382, 3.48, 15.355], [-0.092, 6.504, 15.365], [6.869, 0.475, 15.357], [-2.704, 4.99, 15.37], [0.788, 1.96, 15.401], [3.031, 1.09, 15.712], [-3.93, 7.113, 15.713], [5.639, 2.606, 15.722], [2.153, 5.612, 15.718], [-0.462, 4.127, 15.787], [-1.69, 6.252, 16.044], [4.393, 4.737, 16.04], [5.27, 0.229, 16.04], [-0.813, 1.724, 16.058], [1.795, 3.224, 16.066], [-1.38, 2.698, 17.426], [1.235, 4.207, 17.427], [-2.251, 7.224, 17.41], [3.833, 5.716, 17.408], [4.704, 1.203, 17.408], [-0.002, 6.349, 17.749], [6.948, 0.312, 17.739], [3.481, 3.332, 17.743], [0.868, 1.816, 17.752], [-2.616, 4.843, 17.746], [-0.368, 3.956, 18.09], [2.241, 5.462, 18.089], [3.109, 0.946, 18.083], [-3.845, 6.966, 18.082], [5.716, 2.452, 18.088], [-0.931, 4.936, 19.442], [1.676, 6.442, 19.44], [2.548, 1.924, 19.436], [-0.062, 0.415, 19.439], [5.154, 3.428, 19.442], [4.79, 1.047, 19.768], [-1.294, 2.548, 19.773], [3.925, 5.561, 19.773], [1.319, 4.054, 19.774], [-2.166, 7.068, 19.771], [0.08, 6.191, 20.105], [7.034, 0.168, 20.102], [3.561, 3.178, 20.107], [0.951, 1.671, 20.105], [-2.526, 4.686, 20.108], [-0.481, 7.169, 21.459], [6.474, 1.142, 21.459], [2.998, 4.158, 21.458], [0.387, 2.649, 21.458], [-3.086, 5.661, 21.465], [5.234, 3.276, 21.802], [-0.845, 4.781, 21.795], [0.027, 0.261, 21.794], [1.768, 6.285, 21.796], [2.632, 1.767, 21.798], [4.878, 0.892, 22.128], [-1.212, 2.4, 22.126], [4.012, 5.406, 22.137], [1.401, 3.902, 22.12], [-2.074, 6.912, 22.134]]}}], "notes_on_the_results": {"notes": ["in cells 1 and 2 the two interfaces together are rich in the semiconductor's anions, as the search could choose among a face's endings and add atoms; a real contact with fewer to draw on could have another barrier", "at electron barriers under 0.16 eV the Fermi level is inside r²SCAN's own conduction band, whose electrons may hold the barrier up", "the search could add or remove atoms at the chemical potentials given, as if from a reservoir, and the interface energy includes what that gained; had the two crystals been their only source, with pure elements left over, the same cells would give 3.15 J/m², or less if those elements reacted in turn", "the calculated gap is 0.2 to 0.4 eV narrower than the measured one"]}, "run_times": ["structure search with the learned potential PET-MAD, 4 runs (136 to 251 atoms): 457 to 1,226 s each on 16 vCPUs (AMD EPYC, Intel Xeon).", "r²SCAN relaxation in our DFT code (251 atoms): 748 s on 60 vCPUs (Intel Xeon).", "r²SCAN single point in our DFT code (251 atoms): 652 s on 60 vCPUs (Intel Xeon).", "r²SCAN relaxation in our DFT code (163 atoms): 189 s on 16 vCPUs (AMD EPYC).", "r²SCAN single point in our DFT code (163 atoms): 288 s on 16 vCPUs (AMD EPYC)."]}